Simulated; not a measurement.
{"formula": "Rb2O", "space_group": "Fm-3m", "property": "relaxed structure and ground state", "method": {"name": "AM05", "program": "VASP 6.6.1", "in_general": "The crystal is relaxed with density functional theory in VASP, a plane-wave PAW code, using AM05, a GGA functional, with spin. DFT starts from a learned potential's guess (PET-MAD or PET-OMat) where that lies near the starting structure, and from the starting structure too where the guess goes far. A few collinear magnetic orders are tried wherever a moment survives, and the relaxation keeps the starting symmetry unless such an order lowers it. All this is at 0 K, for perfectly ordered crystals, without zero-point energy, spin–orbit coupling, a Hubbard U or long-range dispersion forces. VASP gives the energies, forces and stresses, and our own optimiser moves the atoms and the cell, with the stress corrected for the finite cutoff."}, "values": {"volume_Å3_per_atom": 25.88, "density_g_per_cm3": 4.0, "band_gap_eV": 1.54, "least_direct_gap_eV": 2.19, "magnetic_order": "none"}, "structure": {"cell": {"a": 6.772}, "sites": [["Rb", "8c", 0.25, 0.25, 0.25], ["O", "4a", 0, 0, 0]], "relaxed_in": "AM05", "starting_structure": "a measured one from the Crystallography Open Database", "before_relaxation": {"space_group": "Fm-3m", "cell": {"a": 6.74}, "sites": [["Rb", "8c", 0.25, 0.25, 0.25], ["O", "4a", 0, 0, 0]]}}, "measured": ["Measured at an unlisted temperature: a = 6.740 Å (Wyckoff, Crystal Structures, volume 1, 1963; COD 9009067). The relaxed volume is 1.4% larger."], "notes_on_the_results": {"notes": ["Relaxed Rb₂O: space group Fm-3m, 3 atoms in the primitive cell, 25.88 Å³ per atom, 4.00 g/cm³", "Neighbours: Rb has 4 O at 2.93 Å [RbO₄ tetrahedron]. O has 8 Rb at 2.93 Å [ORb₈ cube]. The shortest Rb–Rb distance is 3.39 Å.", "Elemental O couldn't be calculated in AM05, so there is no formation energy.", "Magnetism: no moments survive from a start with parallel spins.", "Band gap (AM05): 1.54 eV, indirect, from X to Γ. The least direct gap is 2.19 eV, at Γ."]}, "run_times": {"this_calculation": ["VASP, AM05 single point, 2 runs (3 atoms): 15 s (4×4×4 k-mesh, spin-polarised, light settings) and 18 s (7×7×7 k-mesh) on 16 vCPUs (AMD EPYC).", "The learned potential PET-OMat, finite-difference Hessian to precondition DFT's relaxation (3 atoms): 9 s on 4 vCPUs (Intel Xeon).", "VASP, AM05 relaxation (3 atoms, 4×4×4 k-mesh, 3 steps): 32 s on 16 vCPUs (AMD EPYC).", "VASP, AM05 single point with band energies (3 atoms, 5×5×5 k-mesh, bands at 65 k-points): 23 s on 16 vCPUs (Intel Xeon).", "Together these used 24 vCPU-minutes."]}}